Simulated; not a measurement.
{"material": "amorphous SrO on GaP", "family": "amorphous insulators on silicon, germanium and other cubic channels", "design": {"channel": "GaP", "host": "Sr", "guest": null, "share": 0.1, "nitrogen": 0}, "what": "one periodic stack of amorphous SrO and GaP(001), with two interfaces", "formula": "Ga48Sr58O70P40", "method": "A stack is periodic, with two abrupt interfaces on GaP(001), and has no native oxide, interlayer, hydrogen or fixed charge. Both of the channel's faces end in Ga. The insulator has just enough extra anions to take the electrons of the faces' cut bonds. The insulator was melted and quenched between the faces by the learned potential PET-MAD, with every mass set to 25 u, under restraints that keep the channel whole, its back bonds free of anions, the anions apart and the film unpolarised. Then r²SCAN relaxed it for up to about eight steps at one k-point, with the channel's inner planes held, and lined up the two sides by the potentials at their atoms. The insulator's edges are medians over 6 cells of the glass alone, which PET-MAD quenched and r²SCAN relaxed. They are from PBE0 with 1/ε∞ of exact exchange, in one snapshot of PET-MAD's zero-point and 300 K vibrations. The channel's edges are HSE06's at r²SCAN's lattice, with the valence edge raised as spin–orbit coupling raises r²SCAN's. The code is our DFT code, but for the channel's lattice and spin–orbit shift and the glass's ε∞, which are VASP's.", "check_against_measurements": {"summary": "This method failed its check, against internal photoemission from one group on 12 channels and photoemission from seven groups on silicon. Between channels, a change in the insulator's conduction edge over the channel's valence edge was 0.68 eV off (root mean square), where 0.5 was allowed and predicting no change gives 0.70. A change of insulator was 0.69 eV off for electrons, against 0.64, and 0.87 for holes, against 0.92. Without silica, both were about twice as far off as predicting no change. Against internal photoemission, the conduction edges of insulators other than silica lay 0.5 eV too low on silicon, on average, and 0.5 eV too high on germanium. Barriers for holes were 0.7 eV too high on average, and Al₂O₃'s and HfO₂'s on silicon 0.9 to 2.3 eV too high. Nine of the alloy channels weren't compared, SiGe among them. The channel's gap, which the barrier for electrons subtracts, is unchecked, as are the density, the permittivity and the bonds.", "properties": {}}, "caveats": ["The potential feels no long-range field, and it sets where the ions near the interface end up, and so the interface's dipole. Melting eight pairs again in r²SCAN moved their mean barriers by up to 0.7 eV, and the standard errors leave that out.", "A stack has a gap if r²SCAN gives it over 0.3 eV at its one k-point. The others are averaged in, and the mean is unsound if they are the majority.", "By our own rule, a cell is partly crystallised if its cations' strongest Bragg peak is over half a perfect crystal's. Glassy ones have 0.15 to 0.4 of it, and some lie between.", "The hybrid's gaps of these glasses can miss those of real films by about 2 eV either way. Silica's is 9.9 eV against a measured 8.9 (Afanas'ev and Stesmans, 2000)."], "this_stack": {"electron_barrier_ev": 0.41, "hole_barrier_ev": 1.478, "r2scan_gap_at_one_k_point_ev": 1.861}, "mean_of_all_stacks": {"electron_barrier_ev": 0.47, "hole_barrier_ev": 1.418, "percent_with_a_gap": 100.0}, "partly_crystallised": false, "strongest_bragg_peak_of_the_cations": 0.359, "mean_atom_of_the_channel_faces": {"bonds_to_insulator_anions": 1.875, "bonds_to_insulator_cations": 0.0, "bonds_along_the_face": 0.0, "share_with_under_four_bonds": 0.125}, "largest_force_left_ev_angstrom": 0.117, "quench_ps": 13.8, "structure_from_learned_potential": {"lattice_angstrom": [[10.9, 0.0, 0.0], [0.0, 10.9, 0.0], [0.0, 0.0, 37.596]], "sites_fractional": [["Ga", 0.9682, 0.9887, 0.3677], ["Ga", 0.2557, 0.254, 0.3571], ["Ga", 0.9874, 0.4839, 0.3627], ["Ga", 0.2749, 0.7674, 0.3612], ["Ga", 0.5013, 0.9851, 0.3675], ["Ga", 0.7585, 0.2701, 0.3657], ["Ga", 0.5323, 0.5312, 0.3641], ["Ga", 0.7511, 0.7558, 0.3589], ["P", 0.1232, 0.3753, 0.325], ["P", 0.3859, 0.1229, 0.3283], ["P", 0.1206, 0.8808, 0.3305], ["P", 0.3818, 0.6247, 0.3263], ["P", 0.6274, 0.381, 0.3275], ["P", 0.8675, 0.1262, 0.3287], ["P", 0.6257, 0.8818, 0.325], ["P", 0.882, 0.6256, 0.3263], ["Ga", 0.9964, 0.2458, 0.2902], ["Ga", 0.2493, 0.0008, 0.2916], ["Ga", 0.0047, 0.7539, 0.2909], ["Ga", 0.2543, 0.5027, 0.2899], ["Ga", 0.5035, 0.2542, 0.2906], ["Ga", 0.7509, 0.0031, 0.2898], ["Ga", 0.502, 0.752, 0.2899], ["Ga", 0.7527, 0.5018, 0.2901], ["P", 0.125, 0.125, 0.2537], ["P", 0.375, 0.375, 0.2537], ["P", 0.125, 0.625, 0.2537], ["P", 0.375, 0.875, 0.2537], ["P", 0.625, 0.125, 0.2537], ["P", 0.875, 0.375, 0.2537], ["P", 0.625, 0.625, 0.2537], ["P", 0.875, 0.875, 0.2537], ["Ga", 0.0, 0.0, 0.2174], ["Ga", 0.25, 0.25, 0.2174], ["Ga", 0.0, 0.5, 0.2174], ["Ga", 0.25, 0.75, 0.2174], ["Ga", 0.5, 0.0, 0.2174], ["Ga", 0.75, 0.25, 0.2174], ["Ga", 0.5, 0.5, 0.2174], ["Ga", 0.75, 0.75, 0.2174], ["P", 0.125, 0.375, 0.1812], ["P", 0.375, 0.125, 0.1812], ["P", 0.125, 0.875, 0.1812], ["P", 0.375, 0.625, 0.1812], ["P", 0.625, 0.375, 0.1812], ["P", 0.875, 0.125, 0.1812], ["P", 0.625, 0.875, 0.1812], ["P", 0.875, 0.625, 0.1812], ["Ga", 0.0, 0.25, 0.145], ["Ga", 0.25, 0.0, 0.145], ["Ga", 0.0, 0.75, 0.145], ["Ga", 0.25, 0.5, 0.145], ["Ga", 0.5, 0.25, 0.145], ["Ga", 0.75, 0.0, 0.145], ["Ga", 0.5, 0.75, 0.145], ["Ga", 0.75, 0.5, 0.145], ["P", 0.125, 0.125, 0.1087], ["P", 0.375, 0.375, 0.1087], ["P", 0.125, 0.625, 0.1087], ["P", 0.375, 0.875, 0.1087], ["P", 0.625, 0.125, 0.1087], ["P", 0.875, 0.375, 0.1087], ["P", 0.625, 0.625, 0.1087], ["P", 0.875, 0.875, 0.1087], ["Ga", 0.0018, 0.9939, 0.0715], ["Ga", 0.2508, 0.2481, 0.0721], ["Ga", 0.0021, 0.4998, 0.0741], ["Ga", 0.2485, 0.7591, 0.0703], ["Ga", 0.4944, 0.0022, 0.0702], ["Ga", 0.7461, 0.2509, 0.0736], ["Ga", 0.5012, 0.5014, 0.0739], ["Ga", 0.757, 0.7464, 0.0718], ["P", 0.1228, 0.3761, 0.0384], ["P", 0.3655, 0.1289, 0.0307], ["P", 0.1185, 0.8755, 0.0299], ["P", 0.3877, 0.6334, 0.0371], ["P", 0.623, 0.3762, 0.0379], ["P", 0.874, 0.1279, 0.0374], ["P", 0.6263, 0.8665, 0.0347], ["P", 0.8913, 0.623, 0.0357], ["Ga", 0.9895, 0.2636, 0.0016], ["Ga", 0.2001, 0.0397, 0.993], ["Ga", 0.0276, 0.7082, 0.9917], ["Ga", 0.2538, 0.506, 0.0073], ["Ga", 0.4713, 0.2905, 0.0005], ["Ga", 0.7441, 0.0081, 0.0045], ["Ga", 0.5432, 0.7072, 0.997], ["Ga", 0.7725, 0.483, 0.0047], ["Sr", 0.3534, 0.7546, 0.5843], ["O", 0.0048, 0.7781, 0.7936], ["Sr", 0.3392, 0.4337, 0.7725], ["O", 0.2771, 0.1908, 0.8961], ["Sr", 0.7692, 0.0384, 0.4271], ["O", 0.5407, 0.7574, 0.5501], ["Sr", 0.1643, 0.4699, 0.5975], ["Sr", 0.8262, 0.7694, 0.7463], ["O", 0.8202, 0.5657, 0.7211], ["O", 0.5505, 0.2598, 0.9589], ["O", 0.0919, 0.1633, 0.9738], ["O", 0.3292, 0.8128, 0.7035], ["Sr", 0.0007, 0.7602, 0.5864], ["O", 0.633, 0.3959, 0.6465], ["O", 0.8144, 0.424, 0.4869], ["Sr", 0.9724, 0.5921, 0.6724], ["O", 0.8183, 0.5012, 0.8133], ["O", 0.0509, 0.517, 0.4062], ["Sr", 0.2673, 0.4986, 0.4281], ["O", 0.9011, 0.1547, 0.8838], ["O", 0.789, 0.7935, 0.8785], ["Sr", 0.2939, 0.5717, 0.8513], ["O", 0.4759, 0.5079, 0.722], ["O", 0.7963, 0.0552, 0.493], ["O", 0.151, 0.0334, 0.8426], ["O", 0.7993, 0.2705, 0.5687], ["O", 0.34, 0.9483, 0.6203], ["Sr", 0.0317, 0.7338, 0.4137], ["Sr", 0.6769, 0.6453, 0.8396], ["Sr", 0.1754, 0.6499, 0.5089], ["O", 0.9754, 0.4005, 0.6328], ["Sr", 0.3, 0.1048, 0.7592], ["O", 0.6731, 0.6, 0.9811], ["O", 0.3202, 0.4009, 0.644], ["Sr", 0.3347, 0.6133, 0.6732], ["Sr", 0.4804, 0.4645, 0.6039], ["O", 0.2583, 0.2757, 0.4037], ["O", 0.8341, 0.841, 0.5469], ["Sr", 0.6992, 0.2553, 0.508], ["O", 0.4986, 0.6649, 0.6322], ["O", 0.6794, 0.8858, 0.707], ["Sr", 0.8572, 0.9494, 0.6699], ["O", 0.4983, 0.3124, 0.4885], ["Sr", 0.4876, 0.9466, 0.6726], ["Sr", 0.1606, 0.2603, 0.8354], ["O", 0.9618, 0.7501, 0.9493], ["O", 0.3527, 0.6347, 0.4733], ["O", 0.2419, 0.7005, 0.4039], ["O", 0.0921, 0.033, 0.7548], ["O", 0.8563, 0.8613, 0.385], ["O", 0.2029, 0.7495, 0.881], ["O", 0.1134, 0.3421, 0.7741], ["Sr", 0.6604, 0.5995, 0.6754], ["O", 0.3365, 0.5238, 0.5556], ["Sr", 0.6511, 0.8795, 0.5087], ["O", 0.7781, 0.0738, 0.793], ["O", 0.0019, 0.7974, 0.6964], ["O", 0.726, 0.0115, 0.9578], ["O", 0.6994, 0.2467, 0.4112], ["Sr", 0.4726, 0.7406, 0.4277], ["O", 0.6934, 0.4107, 0.8939], ["O", 0.467, 0.1226, 0.7157], ["Sr", 0.5105, 0.3368, 0.8578], ["Sr", 0.7541, 0.2263, 0.9327], ["Sr", 0.5447, 0.4832, 0.9377], ["Sr", 0.775, 0.2366, 0.6389], ["Sr", 0.6671, 0.8, 0.6001], ["O", 0.6475, 0.6478, 0.3835], ["O", 0.493, 0.5117, 0.8156], ["Sr", 0.5095, 0.5803, 0.5091], ["Sr", 0.4425, 0.7301, 0.761], ["Sr", 0.8704, 0.3655, 0.8596], ["O", 0.1579, 0.2524, 0.5656], ["O", 0.033, 0.0029, 0.614], ["O", 0.2587, 0.9722, 0.9519], ["O", 0.4902, 0.471, 0.4078], ["O", 0.8677, 0.3622, 0.9798], ["O", 0.1609, 0.6057, 0.977], ["O", 0.9289, 0.1613, 0.6814], ["O", 0.1555, 0.8478, 0.5447], ["O", 0.9947, 0.5554, 0.5536], ["O", 0.3828, 0.4684, 0.8976], ["Sr", 0.973, 0.9905, 0.8064], ["O", 0.3925, 0.8682, 0.3787], ["Sr", 0.2122, 0.0361, 0.5753], ["Sr", 0.1706, 0.8781, 0.6564], ["O", 0.5018, 0.7445, 0.9514], ["Sr", 0.2071, 0.8314, 0.8226], ["Sr", 0.6687, 0.5006, 0.7661], ["O", 0.875, 0.3777, 0.3825], ["Sr", 0.7447, 0.0162, 0.8594], ["O", 0.3636, 0.2411, 0.8104], ["Sr", 0.0223, 0.5446, 0.7914], ["Sr", 0.0864, 0.2179, 0.64], ["Sr", 0.3049, 0.335, 0.5185], ["Sr", 0.447, 0.0905, 0.933], ["O", 0.1658, 0.6751, 0.6295], ["Sr", 0.4709, 0.319, 0.6854], ["O", 0.6545, 0.7024, 0.4725], ["O", 0.5648, 0.1086, 0.8797], ["Sr", 0.0393, 0.2903, 0.4266], ["O", 0.9903, 0.0667, 0.4101], ["Sr", 0.2834, 0.7573, 0.9403], ["Sr", 0.2218, 0.371, 0.9264], ["O", 0.8205, 0.6697, 0.6291], ["Sr", 0.9928, 0.682, 0.8876], ["Sr", 0.9909, 0.9264, 0.5017], ["Sr", 0.6079, 0.0027, 0.7583], ["Sr", 0.8454, 0.6363, 0.504], ["Sr", 0.9906, 0.3512, 0.5252], ["O", 0.5543, 0.024, 0.4118], ["Sr", 0.4805, 0.2416, 0.4262], ["Sr", 0.0998, 0.0569, 0.9062], ["O", 0.3573, 0.4045, 0.9809], ["O", 0.2467, 0.6374, 0.7853], ["Sr", 0.8527, 0.0527, 0.5737], ["O", 0.0042, 0.7415, 0.4748], ["O", 0.7194, 0.0125, 0.6217], ["O", 0.1429, 0.3809, 0.4795], ["Sr", 0.9668, 0.2057, 0.7422], ["Sr", 0.8315, 0.4792, 0.5936], ["Sr", 0.1443, 0.8199, 0.7419], ["Sr", 0.7199, 0.4754, 0.4289], ["Sr", 0.3825, 0.0596, 0.8459], ["O", 0.0828, 0.4673, 0.8627], ["O", 0.3903, 0.9298, 0.791], ["O", 0.6496, 0.7269, 0.781], ["Sr", 0.7409, 0.7929, 0.9396]]}, "structure_after_r2scan": {"lattice_angstrom": [[10.9, 0.0, 0.0], [0.0, 10.9, 0.0], [0.0, 0.0, 37.596]], "sites_fractional": [["Ga", 0.965, 0.9858, 0.3668], ["Ga", 0.2454, 0.2505, 0.3596], ["Ga", 0.9797, 0.4838, 0.3639], ["Ga", 0.2682, 0.7615, 0.3606], ["Ga", 0.493, 0.9802, 0.368], ["Ga", 0.7546, 0.2646, 0.3633], ["Ga", 0.5264, 0.5276, 0.3627], ["Ga", 0.7471, 0.7509, 0.3587], ["P", 0.1198, 0.376, 0.3261], ["P", 0.3805, 0.1237, 0.3293], ["P", 0.1175, 0.8788, 0.33], ["P", 0.3784, 0.6234, 0.3252], ["P", 0.6249, 0.3799, 0.3261], ["P", 0.8657, 0.123, 0.3272], ["P", 0.6222, 0.8804, 0.3253], ["P", 0.8785, 0.6237, 0.3258], ["Ga", 0.9959, 0.2454, 0.2905], ["Ga", 0.2481, 0.0, 0.2921], ["Ga", 0.0025, 0.752, 0.2908], ["Ga", 0.2513, 0.4994, 0.29], ["Ga", 0.5001, 0.2517, 0.2908], ["Ga", 0.7482, 0.0001, 0.2895], ["Ga", 0.5006, 0.7511, 0.2898], ["Ga", 0.7514, 0.5004, 0.2898], ["P", 0.125, 0.125, 0.2537], ["P", 0.375, 0.375, 0.2537], ["P", 0.125, 0.625, 0.2537], ["P", 0.375, 0.875, 0.2537], ["P", 0.625, 0.125, 0.2537], ["P", 0.875, 0.375, 0.2537], ["P", 0.625, 0.625, 0.2537], ["P", 0.875, 0.875, 0.2537], ["Ga", 0.0, 0.0, 0.2174], ["Ga", 0.25, 0.25, 0.2174], ["Ga", 0.0, 0.5, 0.2174], ["Ga", 0.25, 0.75, 0.2174], ["Ga", 0.5, 0.0, 0.2174], ["Ga", 0.75, 0.25, 0.2174], ["Ga", 0.5, 0.5, 0.2174], ["Ga", 0.75, 0.75, 0.2174], ["P", 0.125, 0.375, 0.1812], ["P", 0.375, 0.125, 0.1812], ["P", 0.125, 0.875, 0.1812], ["P", 0.375, 0.625, 0.1812], ["P", 0.625, 0.375, 0.1812], ["P", 0.875, 0.125, 0.1812], ["P", 0.625, 0.875, 0.1812], ["P", 0.875, 0.625, 0.1812], ["Ga", 0.0, 0.25, 0.145], ["Ga", 0.25, 0.0, 0.145], ["Ga", 0.0, 0.75, 0.145], ["Ga", 0.25, 0.5, 0.145], ["Ga", 0.5, 0.25, 0.145], ["Ga", 0.75, 0.0, 0.145], ["Ga", 0.5, 0.75, 0.145], ["Ga", 0.75, 0.5, 0.145], ["P", 0.125, 0.125, 0.1087], ["P", 0.375, 0.375, 0.1087], ["P", 0.125, 0.625, 0.1087], ["P", 0.375, 0.875, 0.1087], ["P", 0.625, 0.125, 0.1087], ["P", 0.875, 0.375, 0.1087], ["P", 0.625, 0.625, 0.1087], ["P", 0.875, 0.875, 0.1087], ["Ga", 0.0024, 0.9932, 0.0715], ["Ga", 0.2502, 0.2472, 0.0726], ["Ga", 0.0011, 0.5002, 0.0739], ["Ga", 0.2497, 0.7581, 0.0701], ["Ga", 0.4949, 0.0007, 0.071], ["Ga", 0.7459, 0.2511, 0.0734], ["Ga", 0.5019, 0.501, 0.0733], ["Ga", 0.7575, 0.7452, 0.0724], ["P", 0.122, 0.3745, 0.0386], ["P", 0.3624, 0.1219, 0.0322], ["P", 0.1179, 0.8733, 0.03], ["P", 0.3887, 0.6333, 0.0361], ["P", 0.6218, 0.3738, 0.0369], ["P", 0.8745, 0.1273, 0.0373], ["P", 0.6257, 0.8646, 0.0359], ["P", 0.8886, 0.6226, 0.0351], ["Ga", 0.9893, 0.2629, 0.0013], ["Ga", 0.2011, 0.0358, 0.9928], ["Ga", 0.0292, 0.7067, 0.9917], ["Ga", 0.2548, 0.5021, 0.0074], ["Ga", 0.4679, 0.2773, 0.0015], ["Ga", 0.7464, 0.0015, 0.0056], ["Ga", 0.5433, 0.7135, 0.996], ["Ga", 0.7695, 0.4838, 0.0035], ["Sr", 0.3537, 0.7159, 0.5859], ["O", 0.989, 0.7342, 0.7943], ["Sr", 0.3233, 0.3965, 0.7758], ["O", 0.2439, 0.18, 0.8931], ["Sr", 0.7621, 0.0274, 0.4247], ["O", 0.5455, 0.7239, 0.5519], ["Sr", 0.144, 0.421, 0.5982], ["Sr", 0.8089, 0.7253, 0.7468], ["O", 0.7919, 0.5284, 0.7198], ["O", 0.5442, 0.2349, 0.9603], ["O", 0.0936, 0.1614, 0.974], ["O", 0.3103, 0.7695, 0.7056], ["Sr", 0.9868, 0.7086, 0.586], ["O", 0.6097, 0.3539, 0.6479], ["O", 0.8446, 0.3547, 0.4749], ["Sr", 0.9479, 0.5566, 0.6718], ["O", 0.801, 0.4701, 0.8132], ["O", 0.0326, 0.5211, 0.4084], ["Sr", 0.2543, 0.4902, 0.4287], ["O", 0.8882, 0.1417, 0.8862], ["O", 0.7907, 0.7805, 0.8768], ["Sr", 0.2836, 0.5411, 0.8532], ["O", 0.4543, 0.4664, 0.7238], ["O", 0.7877, 0.0106, 0.4888], ["O", 0.128, 0.9949, 0.8466], ["O", 0.7982, 0.242, 0.5606], ["O", 0.3383, 0.9023, 0.6238], ["Sr", 0.0306, 0.7384, 0.416], ["Sr", 0.6656, 0.6202, 0.8401], ["Sr", 0.1825, 0.6229, 0.5109], ["O", 0.9538, 0.3502, 0.6341], ["Sr", 0.2825, 0.0705, 0.7651], ["O", 0.6666, 0.6003, 0.9788], ["O", 0.2864, 0.3449, 0.648], ["Sr", 0.3084, 0.567, 0.6761], ["Sr", 0.4517, 0.4125, 0.6065], ["O", 0.2479, 0.2709, 0.4061], ["O", 0.8341, 0.8339, 0.5548], ["Sr", 0.7012, 0.2152, 0.5027], ["O", 0.4663, 0.6088, 0.634], ["O", 0.6636, 0.8526, 0.71], ["Sr", 0.8466, 0.9254, 0.6773], ["O", 0.5034, 0.3071, 0.4869], ["Sr", 0.4685, 0.9087, 0.6781], ["Sr", 0.1366, 0.2263, 0.8384], ["O", 0.9679, 0.7506, 0.9487], ["O", 0.3568, 0.6223, 0.4739], ["O", 0.2376, 0.6917, 0.4032], ["O", 0.0754, 0.9894, 0.7616], ["O", 0.8548, 0.8557, 0.3841], ["O", 0.2053, 0.7242, 0.8815], ["O", 0.1008, 0.3046, 0.7767], ["Sr", 0.6351, 0.5592, 0.6744], ["O", 0.3241, 0.49, 0.5568], ["Sr", 0.6749, 0.8241, 0.5091], ["O", 0.7701, 0.0448, 0.7951], ["O", 0.985, 0.7594, 0.6972], ["O", 0.7231, 1.0, 0.9589], ["O", 0.6867, 0.2345, 0.4069], ["Sr", 0.4602, 0.7249, 0.426], ["O", 0.6803, 0.3869, 0.8959], ["O", 0.4446, 0.0834, 0.72], ["Sr", 0.4929, 0.3074, 0.8622], ["Sr", 0.7529, 0.2165, 0.9359], ["Sr", 0.5392, 0.4593, 0.9402], ["Sr", 0.7684, 0.2092, 0.6492], ["Sr", 0.6673, 0.7831, 0.6017], ["O", 0.6408, 0.6438, 0.3829], ["O", 0.4808, 0.4797, 0.8173], ["Sr", 0.5091, 0.546, 0.5095], ["Sr", 0.4251, 0.6916, 0.7628], ["Sr", 0.8582, 0.3498, 0.8621], ["O", 0.1618, 0.2129, 0.5579], ["O", 0.0381, 0.9999, 0.6248], ["O", 0.26, 0.9643, 0.9524], ["O", 0.4776, 0.4666, 0.4057], ["O", 0.8673, 0.3622, 0.9792], ["O", 0.1593, 0.6011, 0.9776], ["O", 0.9056, 0.1369, 0.6933], ["O", 0.1483, 0.8169, 0.5518], ["O", 0.975, 0.5104, 0.5544], ["O", 0.3764, 0.4488, 0.901], ["Sr", 0.9502, 0.9351, 0.8124], ["O", 0.3854, 0.8614, 0.3783], ["Sr", 0.2089, 0.0087, 0.582], ["Sr", 0.1583, 0.8322, 0.6565], ["O", 0.5029, 0.7778, 0.9527], ["Sr", 0.1996, 0.8027, 0.8227], ["Sr", 0.649, 0.4645, 0.7675], ["O", 0.8673, 0.3738, 0.381], ["Sr", 0.732, 0.0045, 0.8617], ["O", 0.3458, 0.2088, 0.8146], ["Sr", 0.0131, 0.5099, 0.7949], ["Sr", 0.0803, 0.191, 0.6577], ["Sr", 0.3015, 0.3117, 0.5161], ["Sr", 0.4827, 0.0274, 0.9437], ["O", 0.14, 0.6249, 0.6318], ["Sr", 0.4507, 0.2765, 0.6885], ["O", 0.6791, 0.632, 0.475], ["O", 0.5475, 0.0764, 0.8845], ["Sr", 0.009, 0.294, 0.4304], ["O", 0.9837, 0.0676, 0.4082], ["Sr", 0.2812, 0.7465, 0.9405], ["Sr", 0.2181, 0.3427, 0.9308], ["O", 0.8002, 0.6276, 0.6279], ["Sr", 0.9933, 0.6647, 0.8878], ["Sr", 0.9855, 0.9019, 0.5082], ["Sr", 0.5922, 0.961, 0.7635], ["Sr", 0.8791, 0.5638, 0.4946], ["Sr", 0.9907, 0.3058, 0.5256], ["O", 0.5434, 0.0138, 0.4128], ["Sr", 0.4726, 0.2318, 0.4247], ["Sr", 0.0838, 0.0379, 0.9095], ["O", 0.3573, 0.3947, 0.9825], ["O", 0.2336, 0.6036, 0.7873], ["Sr", 0.8613, 0.0376, 0.5821], ["O", 0.0121, 0.7245, 0.478], ["O", 0.7241, 0.993, 0.6274], ["O", 0.1381, 0.3963, 0.4826], ["Sr", 0.9388, 0.1631, 0.7543], ["Sr", 0.8099, 0.4342, 0.5931], ["Sr", 0.1247, 0.7824, 0.7436], ["Sr", 0.7045, 0.46, 0.4275], ["Sr", 0.3588, 0.034, 0.8538], ["O", 0.0655, 0.4544, 0.861], ["O", 0.3801, 0.8972, 0.7951], ["O", 0.6327, 0.6979, 0.7825], ["Sr", 0.7472, 0.7832, 0.9391]]}, "definitions": "The barrier for holes is the channel's valence edge less the insulator's, and that for electrons is the insulator's conduction edge less the channel's. By our own rule, the glass's valence edge passes over one filled level for every 20 anions, which in oxides usually puts it 0.2 to 0.7 eV under the highest, and with nitrogen can put it further. Its conduction edge passes over up to as many empty levels that are spread over fewer than ten atoms.", "run_times": ["r²SCAN and HSE06 on the channel's crystal in our DFT code (8 atoms): 15 s on 16 vCPUs (AMD EPYC).", "melt, quench and vibrations of the glass with PET-MAD, 6 runs (100 atoms): 852 to 1,405 s each on 4 vCPUs (AMD EPYC, Intel Xeon).", "r²SCAN relaxation of the glass in our DFT code, 6 runs (100 atoms): 129 to 1,080 s each on 16 vCPUs (AMD EPYC, Intel Xeon).", "levels of the glass in our DFT code, once with HSE06 and twice with dielectric-dependent PBE0, 6 runs (100 atoms): 289 to 394 s each on 16 vCPUs (AMD EPYC, Intel Xeon).", "melt and quench of the insulator on the channel with PET-MAD, 10 runs (216 atoms): 408 to 1,104 s each on 16 vCPUs (AMD EPYC, Intel Xeon).", "r²SCAN relaxation of the stack in our DFT code, 10 runs (216 atoms): 193 to 566 s each on 16 vCPUs (AMD EPYC, Intel Xeon)."]}